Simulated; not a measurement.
{"formula": "V2Te3Se", "space_group": "Pm", "property": "electric field gradients and quadrupole couplings", "method": {"name": "r²SCAN+rVV10", "program": "dft", "known_error": "In our tests on 74 crystals, none a known magnet or with a U, 83 quadrupole couplings lay typically 10% from the measured ones, but small ones can be far off, and in four salts with nearly degenerate d orbitals Fe's Mössbauer splittings were mostly 1.6 to 3 times too large."}, "notes": ["The gradients are for atoms at rest. Vzz is the tensor's principal value of largest size. A coupling is the size of eQVzz/h, for the isotope's tabulated quadrupole moment Q (Stone, IAEA, INDC(NDS)-0833, 2021). A site's number counts its element's sites in the structure's order.", "Spin–orbit coupling is left out, which can move the gradients at and beside Te. In our tests it moved some heavy elements' by next to nothing, and Bi's in Bi₂Se₃ by over half.", "At Te1, Te2, Te3 and Se, a coarser mesh of k-points may change the gradient by up to a quarter, or by 0.04 × 10²¹ V/m² where it is small.", "The gradients are those of the magnetic state, whose order, uneven filling of the orbitals or slight distortion can give a site a gradient or an asymmetry that the structure's symmetry forbids. Where it makes a site's atoms differ, the largest is given. An NQR line leaves out the hyperfine field of that order, which would split it.", "The remaining notes are on the crystal's structure and ground state.", "Without a U, r²SCAN+rVV10 can turn an insulating sulfide or selenide with moments into a metal, as r²SCAN did GaV₄S₈ in our tests, though most such metals had no gap in HSE06 either.", "r²SCAN+rVV10 can give a metal moments that are too large, or that the real one lacks, and can choose the wrong order.", "r²SCAN's large moments on V made several metals' volumes over 5% too large in our tests."], "caution": "The crystal's structure or ground state is in some doubt; see the notes after the results.", "structure": {"cell": {"a": 6.544, "b": 3.534, "c": 6.338, "beta": 90.62}, "sites": [["V", "1a", 0, 0, 0], ["V", "1b", 0.418, 0.5, 0.0116], ["Te", "1a", 0.2914, 0, 0.2983], ["Te", "1a", 0.6362, 0, 0.7754], ["Te", "1b", 0.7817, 0.5, 0.244], ["Se", "1b", 0.1281, 0.5, 0.7612]], "relaxed_in": "r²SCAN+rVV10", "starting_structure": "a calculated one from the Open Quantum Materials Database"}, "values": {"sites": {"V1": {"Vzz_1e21_V_per_m2": 3.55, "asymmetry": 0.47, "Vzz_axis": "along b", "isotope": "51V", "quadrupole_coupling_size_MHz": 4.47, "highest_NQR_line_MHz": 0.936}, "V2": {"Vzz_1e21_V_per_m2": 3.75, "asymmetry": 0.54, "Vzz_axis": "along b", "isotope": "51V", "quadrupole_coupling_size_MHz": 4.72, "highest_NQR_line_MHz": 0.98}, "Te1": {"Vzz_1e21_V_per_m2": -15.2, "asymmetry": 0.58}, "Te2": {"Vzz_1e21_V_per_m2": 17.3, "asymmetry": 0.32}, "Te3": {"Vzz_1e21_V_per_m2": 18.7, "asymmetry": 0.41}, "Se": {"Vzz_1e21_V_per_m2": -4.27, "asymmetry": 0.17}}}, "ground_state": {"method": "r²SCAN+rVV10", "program": "dft", "energy_above_hull_meV_per_atom": 80, "magnetic_order": "antiferromagnetic", "kind_of_order_is_decided_in_this_method": false}, "notes_on_the_results": {"notes": ["By Löwdin's projections, V1's d orbitals hold 3.85 electrons, and dxy + dx²−y² − (dxz + dyz)/2 − dz² is +0.21, with z along the axis of Vzz; V2's d orbitals hold 3.89 electrons, and dxy + dx²−y² − (dxz + dyz)/2 − dz² is +0.13, with z along the axis of Vzz. These counts move charge from anions to cations, so they compare only between sites with like neighbours, and to about 0.03 electron. A positive imbalance makes Vzz more positive, but uneven p orbitals, which aren't counted, often outweigh it.", "The remaining notes are on the crystal's structure and ground state.", "The magnetic order is undecided, since the lowest states are too close to rank with confidence."]}, "run_times": {"this_property": ["r²SCAN+rVV10 single point with electric field gradients, 2 runs (12 atoms, spin-polarised): 53 s (280 k-points) and 1.9 min (672 k-points) on 16 vCPUs (AMD EPYC).", "r²SCAN+rVV10 single point (12 atoms, 280 k-points, spin-polarised): 67 s on 16 vCPUs (AMD EPYC).", "Together these used 63 vCPU-minutes."]}}